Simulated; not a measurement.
{"formula": "Cd12Ge17B8O58", "space_group": "P-4", "property": "the gap, split-off energies, and Rashba and valley splittings of an insulator", "method": {"name": "a study of the band edges with spin–orbit coupling, starting from the crystal as relaxed in r²SCAN", "program": "dft", "settings": {"functional": "r2SCAN"}, "run_in": "r²SCAN with spin–orbit coupling", "as_run": ["The DFT code calculated the crystal again in r²SCAN with spin–orbit coupling, self-consistently and with no atom moved."], "in_general": "The DFT code finds the band edges self-consistently with spin–orbit coupling, on the ground state's structure. A Rashba or other linear coefficient is half the slope at which the spins' branches part, from where time reversal joins them. In r²SCAN, split-off energies lie typically 5% under the measurements in Carrier and Wei (arXiv:cond-mat/0403409). One giant Rashba splitting matches Sakano's photoemission (arXiv:1205.3005). The gaps are too narrow. The DFT code gives the levels and spins. Our own scripts take their differences and slopes, and take the crystal field out of a split-off energy by Hopfield's model."}, "notes": ["The DFT code calculated the crystal again in r²SCAN with spin–orbit coupling, self-consistently and with no atom moved."], "values": {"band_gap_with_spin–orbit_coupling_in_r²SCAN_in_eV": 2.69, "split-off_energy_of_the_valence_edge_in_r²SCAN_in_eV": null, "spin_splitting_at_the_valence_edge_in_r²SCAN_in_meV": 0, "linear_coefficient_of_the_valence_edge's_spin_splitting_in_r²SCAN_in_eV_Å": 0.0, "share_of_Rashba's_pattern_in_the_valence_edge's_spins_in_r²SCAN_in_%": 0, "share_of_the_valence_edge's_spins_on_one_axis_in_r²SCAN_in_%": null, "overall_share_of_the_valence_edge's_spins_on_one_axis_in_r²SCAN_in_%": null, "split-off_energy_of_the_conduction_edge_in_r²SCAN_in_eV": null, "spin_splitting_at_the_conduction_edge_in_r²SCAN_in_meV": 0, "linear_coefficient_of_the_conduction_edge's_spin_splitting_in_r²SCAN_in_eV_Å": 0.0, "share_of_Rashba's_pattern_in_the_conduction_edge's_spins_in_r²SCAN_in_%": 0, "share_of_the_conduction_edge's_spins_on_one_axis_in_r²SCAN_in_%": null, "overall_share_of_the_conduction_edge's_spins_on_one_axis_in_r²SCAN_in_%": null, "valley_splitting_of_the_valence_edge_in_r²SCAN_in_meV": 0}, "structure": {"cell": {"a": 14.967, "c": 4.707}, "sites": [["Cd", "4h", 0.0108, 0.3244, 0.4862], ["Cd", "4h", 0.1067, 0.8536, 0.4889], ["Cd", "4h", 0.2459, 0.6387, 0.4981], ["Ge", "1a", 0, 0, 0], ["Ge", "4h", 0.1042, 0.514, 0.9999], ["Ge", "4h", 0.1916, 0.2832, 0.0001], ["Ge", "4h", 0.2166, 0.4228, 0.4982], ["Ge", "4h", 0.3553, 0.463, 0.9926], ["B", "4h", 0.0272, 0.185, 0.9605], ["B", "4h", 0.1185, 0.708, 0.9735], ["O", "2g", 0, 0.5, 0.1769], ["O", "4h", 0.0219, 0.0952, 0.7983], ["O", "4h", 0.0343, 0.1784, 0.2562], ["O", "4h", 0.0506, 0.7666, 0.848], ["O", "4h", 0.1019, 0.6183, 0.8302], ["O", "4h", 0.1066, 0.2278, 0.8145], ["O", "4h", 0.1128, 0.433, 0.731], ["O", "4h", 0.1216, 0.7068, 0.273], ["O", "4h", 0.1429, 0.3493, 0.2668], ["O", "4h", 0.1859, 0.52, 0.2682], ["O", "4h", 0.2053, 0.7382, 0.835], ["O", "4h", 0.2568, 0.3291, 0.7271], ["O", "4h", 0.2813, 0.5033, 0.7277], ["O", "4h", 0.3127, 0.3943, 0.2622], ["O", "4h", 0.3993, 0.5585, 0.1639]], "relaxed_in": "r²SCAN", "starting_structure": "a measured one from the Crystallography Open Database"}, "notes_on_the_results": {"notes": ["Band gap with the coupling: 2.69 eV, indirect, from a point near k = (0.29, 0.33, 0.5) to Γ, against 2.70 eV without it. Here k is in the reciprocal axes of the conventional cell.", "Without the coupling, neither edge is a threefold level that lies clear of the other bands, so no split-off energy is given.", "Spins at the valence edge: the band's two branches lie within 1 meV of each other. Near A they have no splitting that is linear in k, or one with a coefficient under 0.05 eV Å.", "Spins at the conduction edge: the band's two branches lie within 1 meV of each other. Near Γ they have no splitting that is linear in k, or one with a coefficient under 0.05 eV Å."]}, "run_times": {"this_calculation": ["r²SCAN+SOC single point with band energies (95 atoms, 12 k-points, with a search for the band edges over many further k-points): 14 min on 16 vCPUs (AMD EPYC)."]}}